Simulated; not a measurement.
{"formula": "Ba5SnTe6", "space_group": "C2/m", "property": "point defect", "of": {"defect": "In on Sn's site"}, "method": {"name": "HSE06 supercell at one k-point, with the atoms held where r²SCAN+rVV10 left them after a search in PBEsol, and corrected for its size", "program": "VASP 6.6.1, with our DFT code for the band gap and the permittivities, and pydefect 0.10.1 for the correction"}, "notes": ["Charges from +1 to −1 were calculated, in a supercell of 48 atoms whose images lie 12.9 Å apart. There, at one mean-value k-point, away from Γ, VASP relaxed nine defect structures with PBEsol, and then, with r²SCAN+rVV10, the best at each charge that the defect held. A relaxation stops, often at its first step in the second functional, once it is predicted to gain under 4 meV more in the first or 8 meV in the second, and that gain is counted. One that runs out of steps may have up to 50 meV left. The size correction (after Kumagai and Oba) uses a static permittivity of 24 to 33 by axis.", "Only the nearest neighbours are listed, so longer bonds may be left out.", "The remaining notes are on the crystal's structure and ground state.", "The gap in r²SCAN+rVV10 is typically 20 to 30% too narrow, by our tests.", "With spin–orbit coupling a gap in r²SCAN+rVV10 is usually too narrow, so it needn't be nearer the real one than the gap without."], "structure": {"cell": {"a": 8.472, "b": 14.67, "c": 8.472, "beta": 109.51}, "sites": [["Ba", "2a", 0, 0, 0], ["Ba", "4g", 0, 0.3315, 0], ["Ba", "4h", 0, 0.1661, 0.5], ["Sn", "2d", 0, 0.5, 0.5], ["Te", "4i", 0.2618, 0, 0.7429], ["Te", "8j", 0.2403, 0.34, 0.7414]], "relaxed_in": "r²SCAN+rVV10", "starting_structure": "a calculated one from the Alexandria database"}, "values": {"host_band_gap_eV": 2.3, "stable_charges": [1, -1], "further_charges_may_be_stable": true, "transition_levels": [{"charges": "+1/-1", "above_valence_band_eV": 0.91, "below_conduction_band_eV": 1.39}]}, "ground_state": {"method": "r²SCAN+rVV10", "program": "our DFT code", "energy_above_hull_meV_per_atom": 37, "magnetic_order": "none"}, "notes_on_the_results": {"notes": ["VASP then ran HSE06 on three of the defect's structures and on the perfect cell, with the atoms held. Those are the states that were stable in r²SCAN or might become so, and the hybrid hasn't tested any other charge. The valence-band top is the perfect cell's highest level, moved by r²SCAN's step from its k-point to the true top, and the gap of 2.3 eV is HSE06's by our DFT code. These values leave out spin–orbit coupling, which narrows the ground state's gap by 0.13 eV.", "As the Fermi level rises through the gap, the defect's charge goes from +1 to −1. (+1/−1) lies 0.91 eV above the valence-band top and 1.39 eV below the conduction-band bottom. It takes more than one electron at once, but there the charge 0 lies 0.04 eV higher, so near that a negative U isn't shown.", "Counting from the valence-band top, the study from r²SCAN+rVV10's energies, in the same gap, has (+1/0) at 0.95 eV; (0/−1) at 0.95 eV.", "At a charge of −1, it has 6 Te at 3.48 to 3.52 Å, where Sn had 6 Te at 3.33 Å. At a charge of +1, it has 6 Te at 3.12 to 3.16 Å, where Sn had 6 Te at 3.33 Å."], "on_the_method": {"known_error": "Twenty donors' levels were 0.13 eV from measured ones on average, but the eight deeper than 0.1 eV were 0.3 off and the worst 1.2."}}, "run_times": {"this_property": ["Our DFT code, r²SCAN single point, 2 runs (12 atoms): 12 s (3×3×3 k-mesh) and 26 s (84 k-points) on 4 vCPUs (AMD EPYC).", "Our DFT code, r²SCAN single point with band energies, 2 runs (12 atoms, 3×3×3 k-mesh): 12 s (bands at 37 k-points) and 16 s (bands at 52 k-points) on 16 vCPUs (AMD EPYC).", "Our DFT code, r²SCAN single point with band energies (12 atoms, 3×3×3 k-mesh, bands at 10 k-points): 16 s on 4 vCPUs (AMD EPYC).", "Our DFT code, HSE06 single point with band energies, 2 runs (12 atoms, 3×3×3 k-mesh): 2.9 min (bands at 1 k-point) and 3.9 min (bands at 4 k-points) on 16 vCPUs (AMD EPYC).", "Our DFT code, r²SCAN single point with band energies (12 atoms, 36 k-points, bands at 4 k-points): 23 s on 4 vCPUs (AMD EPYC).", "Our DFT code, r²SCAN DFPT Γ-point phonons, permittivity and Born charges with their ground state (12 atoms, 32 k-points, further k-points of its own for the field's response): 67 s on 16 vCPUs (AMD EPYC).", "Our DFT code, r²SCAN DFPT Γ-point phonons with their ground state (12 atoms, 5×5×5 k-mesh): 1.8 min on 16 vCPUs (AMD EPYC).", "pydefect, finite-size charge corrections, 10 runs: 2 s each on 4 vCPUs, summing to 20 s.", "Its runs, timed or not, include those on the perfect crystal, and the semilocal search for the defect's structures."]}}